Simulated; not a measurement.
{"formula": "BaMgSiS4", "space_group": "P2_1/m", "property": "Seebeck coefficient against doping and temperature", "of": {"carriers": "holes"}, "method": {"name": "Boltzmann equation at a constant relaxation time, on HSE06's bands with spin–orbit coupling, as our own script fitted them to its levels and r²SCAN's", "program": "The DFT code and BoltzTraP2 26.3.1", "known_error": "In our only tests with gaps over 1 eV in r²SCAN, on three oxides and TiCoSb, whose gaps reach 2.2 eV, it fell short of all 14 measured coefficients, typically by a third. Our checks add no k-points between the lines that a note describes, so a value can occasionally be off by several times what they show, above all where many bands cross near an edge, as in a supercell."}, "notes": ["Each mass is that of one parabolic band with as many holes and the same conductivity or Seebeck coefficient.", "While one sign of carrier conducts, the coefficient depends on how the relaxation time changes with energy, and not on its length. The second set of values has scattering in proportion to the density of states, which in doped crystals missed measurements by more, nearly always falling short, and sometimes had the wrong sign.", "The highest power factor is sought among the dopings of 10¹⁷ to 10²¹ per cm³ that give the coefficient the carriers' own sign, and leave the Fermi level within 0.5 eV of the gap.", "Doping only moves the Fermi level in the static crystal's bands, which is crude at 10²¹ per cm³. Phonon drag and polarons are left out, and whether the crystal can be so doped or so heated isn't calculated.", "The remaining notes are on the crystal's structure and ground state.", "The gap in r²SCAN is typically 20 to 30% too narrow, by our tests."], "caution": "Some of these results are doubtful; see the notes after them.", "values": {"net_doping_per_cm3": [1e+18, 1e+19, 1e+20, 1e+21], "seebeck_coefficient_microvolt_per_K": {"300 K": [605, 408, 219, 60], "600 K": [683, 484, 288, 95], "900 K": [713, 515, 316, 115]}, "seebeck_coefficient_with_scattering_by_density_of_states_microvolt_per_K": {"300 K": [540, 344, 166, 82], "600 K": [665, 468, 277, 121], "900 K": [721, 523, 327, 140]}, "seebeck_coefficient_by_axis_microvolt_per_K": {"best conducting": {"300 K": [610, 413, 224, 63], "600 K": [687, 489, 292, 97], "900 K": [717, 518, 320, 117]}, "second": {"300 K": [571, 373, 181, -30], "600 K": [620, 421, 221, null], "900 K": [639, 440, 240, null]}, "third": {"300 K": [535, 336, 141, null], "600 K": [592, 393, null, null], "900 K": [null, null, null, null]}}, "conductivity_over_relaxation_time_1e18_per_ohm_m_s": {"300 K": [0.024, 0.24, 2.3, 19], "600 K": [0.021, 0.21, 2.1, 18], "900 K": [0.019, 0.19, 1.9, 18]}, "conductivity_over_relaxation_time_by_axis_1e18_per_ohm_m_s": {"best conducting": {"300 K": [0.066, 0.65, 6.4, 56], "600 K": [0.059, 0.59, 5.9, 54], "900 K": [0.056, 0.56, 5.5, 52]}, "second": {"300 K": [0.0044, 0.044, 0.4, 1.4], "600 K": [0.0026, 0.026, 0.24, null], "900 K": [0.0017, 0.017, 0.16, null]}, "third": {"300 K": [0.0028, 0.027, 0.22, null], "600 K": [0.0012, 0.012, null, null], "900 K": [null, null, null, null]}}, "fermi_level_below_the_valence_band_top_eV": {"300 K": [-0.11, -0.05, 0.01, 0.13], "600 K": [-0.29, -0.17, -0.05, 0.13], "900 K": [-0.48, -0.3, -0.12, 0.12]}, "conductivity_mass_in_electron_masses": {"300 K": [1.2, 1.2, 1.2, 1.5], "600 K": [1.3, 1.3, 1.4, 1.5], "900 K": [1.4, 1.5, 1.5, 1.6]}, "seebeck_mass_in_electron_masses": {"300 K": [2.4, 2.4, 2.4, 2.0], "600 K": [2.2, 2.2, 2.1, 1.7], "900 K": [1.8, 1.8, 1.8, 1.4]}, "highest_power_factor_over_relaxation_time_1e10_W_per_m_K2_s": {"300 K": 13, "600 K": 23, "900 K": 29}, "doping_at_that_power_factor_per_cm3": {"300 K": 3e+20, "600 K": 4e+20, "900 K": 5e+20}, "seebeck_coefficient_at_that_power_factor_microvolt_per_K": {"300 K": 150, "600 K": 175, "900 K": 184}, "gap_of_these_bands_eV": 3.51}, "structure": {"cell": {"a": 6.072, "b": 6.831, "c": 8.38, "beta": 106.27}, "sites": [["Ba", "2e", 0.2471, 0.25, 0.067], ["Mg", "2e", 0.1663, 0.25, 0.5163], ["Si", "2e", 0.7777, 0.25, 0.684], ["S", "2e", 0.5357, 0.25, 0.4515], ["S", "2e", 0.6594, 0.25, 0.8971], ["S", "4f", 0.0191, 0.0123, 0.7105]], "relaxed_in": "r²SCAN", "starting_structure": "a calculated one from the Alexandria database"}, "ground_state": {"method": "r²SCAN", "program": "dft", "energy_above_hull_meV_per_atom": 78, "magnetic_order": "none"}, "notes_on_the_results": {"notes": ["The bands are r²SCAN's, corrected by a fit to HSE06's own levels at 44 k-points. Near the edges the fit misses a point that is left out of it by about 3 meV, on average.", "The bands have a gap of 3.51 eV, against a gap of 2.98 eV in r²SCAN with spin–orbit coupling.", "Within 0.3 eV of their top, the valence bands have maxima at Γ (one valley).", "The sums count the calculated bands' states within 1.2 eV of the band edges, with BoltzTraP2's limit on the Fermi function's argument (fd._FD_XMAX) set to 60. For the second set, our script finds the mean squared velocity at each energy in bins of 0.005 meV, on up to eight randomly shifted k-meshes.", "BoltzTraP2 interpolated the bands from 607 k-points that symmetry leaves distinct, and misses further points near the edges by about 1 meV. The crystal's lattice planes lie up to 8.0 Å apart, so each k-point near a band edge was put on a line of 16 across the zone, at right angles to those planes. As a check, the sums were repeated with lines of half as many, and with a Fourier series that is smoother from one line to the next, each time with other random shifts. That changes the given tables of Seebeck coefficients and conductivities by 1% or less, with a coefficient's size taken as at least 86 μV/K and at most 500. The values along an axis are null wherever it conducts under 2% as well as the best, since the fit's errors of a few meV can exceed the bands' own dispersion along it.", "The values without an axis are for grains of all orientations side by side. In so low a symmetry the axes are the conductivity's principal ones, which are found anew at each doping and temperature. It can conduct under 5% as well along the second and along the third as it does at best, so the coefficient there is of little use."]}, "run_times": {"this_property": ["r²SCAN+SOC single point with band energies, 7 runs (14 atoms, 30 k-points): from 16 s (bands at 6 k-points) to 76 s (bands at 101 k-points) on 16 vCPUs (Intel Xeon), summing to 4.3 min.", "Gaussian-process model of a hybrid's correction to the bands, 3 runs: 2 to 4 s each on 4 vCPUs (Intel Xeon), summing to 8 s.", "HSE06+SOC single point with band energies, 2 runs (14 atoms, 12 k-points, light settings): 2.2 min (bands at 17 k-points) and 3.9 min (bands at 21 k-points) on 16 vCPUs (Intel Xeon).", "r²SCAN+SOC single point with band energies, 3 runs (14 atoms, 30 k-points): from 46 s to 94 s (both of those: bands at 117 k-points) on 16 vCPUs (Intel Xeon), summing to 3.2 min.", "BoltzTraP2, band interpolation and Boltzmann transport, 3 runs (14 atoms, 12 bands): from 15 s (607 irreducible k-points) to 20 s (359 irreducible k-points) on 4 vCPUs (AMD EPYC), summing to 54 s.", "BoltzTraP2, band interpolation and search for valleys (14 atoms, 12 bands, 261 irreducible k-points): 2 s on 4 vCPUs (AMD EPYC).", "Together these used 3.7 vCPU-hours."]}}